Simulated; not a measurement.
{"formula": "Hf2MnGa6", "space_group": "C2/m", "property": "plasma frequency and Fermi velocity", "method": {"name": "r²SCAN", "program": "The DFT code and BoltzTraP2 26.3.1", "known_error": "In our tests on 28 metals, its plasma frequencies missed the measured ones by 13% in the median and were mostly too high, most of all in the magnets Fe and FeSn, at 1.7 and 2.6 times the measured."}, "notes": ["BoltzTraP2 interpolated the bands from 1148 irreducible k-points. The sums over the Fermi surface are at 300 K, without spin–orbit coupling. The plasma frequency is Drude's, unscreened. All electrons are taken to have one mean free path λ, which isn't calculated. Correlations that make electrons heavier are left out.", "These are the figures of the magnetic order that is given, and can change much with that order.", "The remaining notes are on the crystal's structure and ground state.", "r²SCAN can give a metal moments that are too large, or that the real one lacks, and can choose the wrong order."], "structure": {"cell": {"a": 10.341, "b": 5.367, "c": 5.487, "beta": 99.78}, "sites": [["Hf", "4i", 0.363, 0, 0.1505], ["Mn", "2a", 0, 0, 0], ["Ga", "4i", 0.1632, 0, 0.7297], ["Ga", "8j", 0.1196, 0.2629, 0.3341]], "relaxed_in": "r²SCAN", "starting_structure": "a calculated one from the Alexandria database"}, "values": {"plasma_frequency_eV": 3.48, "rms_fermi_velocity_1e5_m_per_s": 4.77, "resistivity_times_mean_free_path_1e-16_ohm_m2": 20.8, "lowest_plasma_frequency_eV": 3.15, "highest_plasma_frequency_eV": 3.84, "resistivity_times_mean_free_path_along_best_axis_1e-16_ohm_m2": 18.0, "resistivity_times_mean_free_path_along_worst_axis_1e-16_ohm_m2": 25.5, "spin_polarisation_of_current_percent": 1}, "ground_state": {"method": "r²SCAN", "program": "dft", "energy_above_hull_meV_per_atom": 90, "magnetic_order": "ferromagnetic"}, "notes_on_the_results": {"notes": ["The plasma frequency is 3.84 eV at 5° from a, 3.43 at 5° from the normal to the ab plane and 3.15 along b, with a root mean square of 3.48.", "The resistivity times λ is 18.0 × 10⁻¹⁶ Ω m² at 5° from the normal to the bc plane, 20.2 at 5° from c and 25.5 along b, with a harmonic mean of 20.8.", "The mean plasma frequency is 2.48 eV for the majority spin and 2.45 eV for the minority spin, which add in squares. In these sums the two spins have 0.15 and 0.19 states per eV and atom, with root-mean-square velocities of 5.18 and 4.43 × 10⁵ m/s. With one relaxation time, the current's spin polarisation is 1%, in favour of the majority spin."]}, "run_times": {"this_property": ["r²SCAN single point with band energies, 6 runs (9 atoms, 800 k-points, spin-polarised): from 59 s (bands at 152 k-points) to 1.7 min (bands at 320 k-points) on 16 vCPUs (Intel Xeon), summing to 8.2 min.", "BoltzTraP2, band interpolation and Boltzmann transport, 3 runs (9 atoms): from 7 s (9 bands, 152 irreducible k-points) to 13 s (10 bands, 1,148 irreducible k-points) on 4 vCPUs (AMD EPYC), summing to 28 s.", "Together these used 2.2 vCPU-hours."]}}